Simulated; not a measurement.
{"formula": "C10H8CdCl4N2", "space_group": "P2_1/c", "property": "band gap", "method": {"name": "HSE06, without phonons or spin–orbit coupling, but for the values that name the coupling", "program": "dft", "known_error": "In our tests on ten ionic halides to which it gave 4 to 6 eV, HSE06 was 1.1 to 2.6 eV narrower than the measured band gap."}, "notes": ["Coordinates of k are in the reciprocal axes of the conventional cell."], "structure": {"cell": {"a": 3.754, "b": 14.243, "c": 11.609, "beta": 90.28}, "sites": [["N", "4e", 0.0155, 0.1616, 0.9519], ["H", "4e", 0.0212, 0.075, 0.3717], ["H", "4e", 0.2316, 0.6936, 0.2624], ["H", "4e", 0.2244, 0.6365, 0.7049], ["H", "4e", 0.2575, 0.1985, 0.1055], ["Cd", "2a", 0, 0, 0], ["C", "4e", 0.0193, 0.1488, 0.3941], ["C", "4e", 0.1188, 0.7155, 0.1808], ["C", "4e", 0.1163, 0.6906, 0.6493], ["C", "4e", 0.1494, 0.2249, 0.0251], ["C", "4e", 0.1537, 0.18, 0.4988], ["Cl", "4e", 0.3242, 0.1021, 0.5991], ["Cl", "4e", 0.4999, 0.5297, 0.3441]], "relaxed_in": "r²SCAN+rVV10", "starting_structure": "a measured one from the Crystallography Open Database"}, "values": {"band_gap_eV": 4.69, "gap_type": "indirect", "valence_top_at": "Γ", "conduction_bottom_at": "zone-boundary point k = (0.5, 0, 0)", "least_direct_gap_eV": 4.89, "least_direct_gap_at": "zone-boundary point k = (0.5, 0, 0)", "band_gap_with_spin_orbit_eV": 4.69}, "ground_state": {"method": "r²SCAN+rVV10", "program": "dft", "energy_above_hull_meV_per_atom": 296, "band_gap_eV": 3.71, "magnetic_order": "none"}, "notes_on_the_results": {"notes": ["Spin–orbit coupling doesn't change the gap in r²SCAN on this structure, and so is taken not to change HSE06's."]}, "run_times": {"this_property": ["HSE06 single point with band energies (50 atoms, 10 k-points, bands at 6 k-points): 61 s on 16 vCPUs (AMD EPYC).", "r²SCAN single point, 2 runs (50 atoms): 7 s (20 k-points) and 21 s (64 k-points) on 16 vCPUs (AMD EPYC).", "r²SCAN single point with band energies, 2 runs (50 atoms, 20 k-points): 11 s (bands at 14 k-points) and 27 s (bands at 86 k-points) on 16 vCPUs (AMD EPYC).", "r²SCAN+SOC single point with band energies (50 atoms, 20 k-points, with a search for the band edges over many further k-points): 75 s on 16 vCPUs (AMD EPYC).", "Together these used 54 vCPU-minutes.", "Of these, the runs added for a study of the band edges with spin–orbit coupling (methods run: r²SCAN, r²SCAN+SOC) used 38 vCPU-minutes.", "A calculation may also rest on runs that weren't added for it."]}}